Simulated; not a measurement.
{"formula": "NbO2F", "space_group": "Ima2", "property": "electric field gradients and quadrupole couplings", "method": {"name": "r²SCAN", "program": "dft", "known_error": "In our tests on 74 crystals, 83 quadrupole couplings of various elements lay typically 10% from the measured ones, and within 25% four times in five, though small ones can be far off."}, "notes": ["The gradients are for atoms at rest. Vzz is the tensor's principal value of largest size. A coupling is the size of eQVzz/h, for the isotope's tabulated quadrupole moment Q (Stone, IAEA, INDC(NDS)-0833, 2021). A site's number counts its element's sites in the structure's order.", "The remaining notes are on the crystal's structure and ground state.", "The gap in r²SCAN is typically 20 to 30% too narrow, by our tests."], "caution": "Some of these results are doubtful; see the notes after them.", "structure": {"cell": {"a": 5.625, "b": 5.569, "c": 7.643}, "sites": [["Nb", "4b", 0.25, 0.218, 0], ["O", "4a", 0, 0, 0.0402], ["O", "4b", 0.25, 0.1971, 0.7618], ["F", "4a", 0, 0, 0.4856]], "relaxed_in": "r²SCAN", "starting_structure": "a calculated one from the Alexandria database"}, "values": {"sites": {"Nb": {"Vzz_1e21_V_per_m2": -14.6, "asymmetry": 0.18, "Vzz_axis": "towards a neighbouring O", "isotope": "93Nb", "quadrupole_coupling_size_MHz": 113, "highest_NQR_line_MHz": 18.8}, "O1": {"Vzz_1e21_V_per_m2": -2.91, "asymmetry": 0.58, "isotope": "17O", "quadrupole_coupling_size_MHz": 1.8, "highest_NQR_line_MHz": 0.511}, "O2": {"Vzz_1e21_V_per_m2": 1.01, "asymmetry": 0.92, "isotope": "17O", "quadrupole_coupling_size_MHz": 0.624, "highest_NQR_line_MHz": 0.167}, "F": {"Vzz_1e21_V_per_m2": 9.77, "asymmetry": 0.27}}}, "ground_state": {"method": "r²SCAN", "program": "dft", "energy_above_hull_meV_per_atom": 37, "magnetic_order": "none"}, "notes_on_the_results": {"notes": ["By Löwdin's projections, Nb's d orbitals hold 2.90 electrons, and dxy + dx²−y² − (dxz + dyz)/2 − dz² is −0.17, with z along the axis of Vzz. These counts move charge from anions to cations, so they compare only between sites with like neighbours, and to about 0.03 electron. A positive imbalance makes Vzz more positive, but uneven p orbitals, which aren't counted, often outweigh it.", "Where the asymmetry is near 1, Vzz's sign and axis say little.", "The remaining notes are on the crystal's structure and ground state.", "The crystal lies 37 meV per atom above another structure of this formula, one from our own calculations in space group P3_121."]}, "run_times": {"this_property": ["r²SCAN single point with electric field gradients (8 atoms, 300 k-points): 13 s on 4 vCPUs (AMD EPYC).", "r²SCAN single point (8 atoms, 300 k-points): 17 s on 4 vCPUs (AMD EPYC).", "Together these used 2.0 vCPU-minutes."]}}